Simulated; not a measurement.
{"subject": "Segregation of Nb to the coincidence interface of Mo(110) with two sheets of graphene", "series": ["Guests at the coincidence interface of Mo(110) with two sheets of graphene, in which the guest changes", "Nb at the interfaces of Mo (bcc), in which the other material or the faces that meet changes"], "method": "Plane-wave PAW r²SCAN+rVV10, at a cutoff of 450 eV, with no spin–orbit coupling, zero-point energy or entropy. The periodic cell has 184 sites and one guest for every 1.12 nm² of the interface, 10.4 Å from its images. Its size is fixed, and its second interface, whose atoms are held, is 13.3 Å away across the Mo. The learned potential PET-MAD proposed forms at the interface from 47 starts. r²SCAN+rVV10 relaxed 7 of those forms, mostly the likeliest to be lowest. The perfect crystal, in a cell of 128 sites, was searched likewise. The starts had the guest both on sites and in holes, and an atom that it replaces goes to the perfect crystal. A guest beside a vacancy wasn't tried, and a large one may lie lower there. Nor was it tried on the sites of the C or inside that, where it may lie lower. Relaxations ran to 0.015 eV/Å, looser than the program's default, on 4 k-points with a Gaussian smearing of 0.25 eV. Each energy is a single point on 28 k-points, at a smearing of 0.15 eV, with a search for lower electronic states, extrapolated to no smearing. In those the program solves a few k-points and interpolates to the rest, which isn't its default, and the search's trials take a coarser mesh. The other cells' meshes are about as dense. The other methods are such single points on r²SCAN+rVV10's lowest structures, scaled to their own volume of Mo: rev-vdW-DF2 (390 eV, lengths × 1.0015) and RPBE+D4 (390 eV, lengths × 0.9959). Neighbours are an element's atoms up to 1.25 times as far as its nearest. A segregation energy is a form's energy less that of the guest's lowest form in the perfect crystal, so a negative one means that the interface binds it. Whether the guest would dissolve or precipitate isn't tested.", "known_errors": "In our tests on 6 cases at interfaces, twice the area moved the lowest segregation energy by 0.04 eV on average (8% of the mean size, and at most 0.11 eV), and the change in the work of separation by 0.07 eV on average (8% of the mean size, and at most 0.18 eV). Harder searches on other potentials found a form over 0.05 eV lower, in the bulk or at the interface, in none of 20 random cases, and on the faces in 4 of 20. None of those tests had a compound wire or SiO2. ", "lab_check": "Too few measurements could be compared to pass or fail our segregation energies at interfaces. Against the only one, a loosely measured enthalpy at Al's interface with Al₂O₃, r²SCAN bound the guest too weakly, by 57% of the measured size.", "clean_interface": {"method": "r²SCAN+rVV10", "surface_cells_of_wire_and_partner": [16, 22], "angle_between_their_shortest_lattice_vectors_deg": 6.2, "wire_strain_percent": 0, "partner_principal_strains_percent": [-0.1, -2.6], "wire_thickness_A": 13.3, "partner_thickness_A": 5.9, "wire_atoms_in_a_full_layer": 16, "wire_atoms_added_at_the_interface": 0, "wires_outer_layers": [{"atoms": 16, "spacing_from_the_partners_first_layer_A": 2.43}], "pairs_across_the_interface": {"Mo-C": {"shortest_A": 2.25, "within_2.76_A": {"pairs_per_nm2": 33.1, "mean_A": 2.51}}}, "work_of_separation_J_m2": 0.99, "work_of_parting_one_layer_within_the_wire_J_m2": 6.68, "found_by": "learned potentials' searches over translations and the number of the wire's atoms, with the lowest forms relaxed in r²SCAN+rVV10. The orientation and termination were chosen, and the interface was kept sharp."}, "doubts": ["Some of these results are doubtful; see the notes after them."], "in_the_perfect_crystal": [{"form": "in place of Mo", "r²SCAN+rVV10": {"site_without_the_guest": {"neighbours": "14 Mo at a mean 2.90 Å", "Voronoi_volume_A3": 15.5}, "guest_to_neighbours_A": {"Mo": [2.74, 2.74, 2.74, 2.74, 2.74, 2.74, 2.74, 2.74, 3.15, 3.15, 3.15, 3.15, 3.15, 3.15]}, "guest_Voronoi_volume_A3": 15.8, "largest_move_of_the_host_A": 0.02, "guest_Bader_charge_e": 0.69, "guest_Hirshfeld_moment_muB": 0.0}, "rev-vdW-DF2": {"guest_Hirshfeld_moment_muB": 0.0}, "RPBE+D4": {"guest_Hirshfeld_moment_muB": 0.0}}], "at_the_interface": [{"form": "in place of Mo, 1.2 Å from the plane", "such_places_per_nm2": 0.89, "r²SCAN+rVV10": {"site_without_the_guest": {"neighbours": "10 Mo at a mean 2.86 Å and 9 C at a mean 3.31 Å", "Voronoi_volume_A3": 16.4}, "guest_off_that_site_A": 0.59, "guest_to_neighbours_A": {"C": [2.44, 2.46, 2.51, 2.56, 2.6, 2.71], "Mo": [2.78, 2.8, 2.87, 2.87, 3.12, 3.14, 3.19, 3.21, 3.41]}, "guest_Voronoi_volume_A3": 15.9, "largest_move_of_the_host_A": 0.2, "guest_Bader_charge_e": 0.87, "guest_Hirshfeld_moment_muB": 0.0, "segregation_energy_eV": -0.59}, "rev-vdW-DF2": {"guest_Hirshfeld_moment_muB": 0.0}, "RPBE+D4": {"guest_Hirshfeld_moment_muB": 0.0}}, {"form": "in place of Mo, 0.6 Å from the plane (the roomiest site)", "such_places_per_nm2": 0.89, "r²SCAN+rVV10": {"site_without_the_guest": {"neighbours": "10 Mo at a mean 2.86 Å and 10 C at a mean 3.43 Å", "Voronoi_volume_A3": 16.6}, "guest_off_that_site_A": 0.64, "guest_to_neighbours_A": {"C": [2.47, 2.49, 2.49, 2.5, 2.59, 2.6], "Mo": [2.8, 2.82, 2.84, 2.86, 3.14, 3.15, 3.2, 3.22, 3.46, 3.48]}, "guest_Voronoi_volume_A3": 15.9, "largest_move_of_the_host_A": 0.22, "guest_Bader_charge_e": 0.88, "guest_Hirshfeld_moment_muB": 0.0, "segregation_energy_eV": -0.57}}, {"form": "in place of Mo, 1.2 Å from the plane", "such_places_per_nm2": 0.89, "r²SCAN+rVV10": {"site_without_the_guest": {"neighbours": "5 C at a mean 2.86 Å and 10 Mo at a mean 2.89 Å", "Voronoi_volume_A3": 15.6}, "guest_off_that_site_A": 0.47, "guest_to_neighbours_A": {"C": [2.44, 2.45, 2.51, 2.56, 2.66, 2.73], "Mo": [2.77, 2.77, 2.86, 2.86, 3.06, 3.07, 3.2, 3.2, 3.36, 3.45]}, "guest_Voronoi_volume_A3": 15.8, "largest_move_of_the_host_A": 0.36, "guest_Bader_charge_e": 0.86, "guest_Hirshfeld_moment_muB": 0.0, "segregation_energy_eV": -0.53}}, {"form": "in place of Mo, 1.2 Å from the plane", "such_places_per_nm2": 0.89, "r²SCAN+rVV10": {"site_without_the_guest": {"neighbours": "4 C at a mean 2.68 Å and 10 Mo at a mean 2.89 Å", "Voronoi_volume_A3": 15.1}, "guest_to_neighbours_A": {"C": [2.43, 2.51, 2.59, 2.84, 2.91], "Mo": [2.75, 2.79, 2.79, 2.79, 2.86, 2.91, 3.15, 3.19, 3.24, 3.3]}, "guest_Voronoi_volume_A3": 15.7, "largest_move_of_the_host_A": 0.28, "guest_Bader_charge_e": 0.8, "guest_Hirshfeld_moment_muB": 0.0, "segregation_energy_eV": -0.47}}, {"form": "in place of Mo, 1.1 Å from the plane", "such_places_per_nm2": 0.89, "r²SCAN+rVV10": {"site_without_the_guest": {"neighbours": "4 C at a mean 2.70 Å and 10 Mo at a mean 2.89 Å", "Voronoi_volume_A3": 15.1}, "guest_to_neighbours_A": {"C": [2.43, 2.53, 2.76, 2.93, 3.02], "Mo": [2.71, 2.75, 2.76, 2.78, 2.81, 2.81, 3.15, 3.16, 3.21, 3.21]}, "guest_Voronoi_volume_A3": 15.6, "largest_move_of_the_host_A": 0.12, "guest_Bader_charge_e": 0.77, "guest_Hirshfeld_moment_muB": 0.0, "segregation_energy_eV": -0.37}}, {"form": "in place of Mo, 1.3 Å from the plane (the tightest site)", "such_places_per_nm2": 0.89, "r²SCAN+rVV10": {"site_without_the_guest": {"neighbours": "3 C at a mean 2.43 Å and 10 Mo at a mean 2.87 Å", "Voronoi_volume_A3": 14.2}, "guest_to_neighbours_A": {"C": [2.3, 2.38, 2.68, 2.81, 2.86], "Mo": [2.71, 2.73, 2.73, 2.75, 2.76, 2.76, 3.14, 3.14, 3.15, 3.18]}, "guest_Voronoi_volume_A3": 14.6, "largest_move_of_the_host_A": 0.3, "guest_Bader_charge_e": 0.85, "guest_Hirshfeld_moment_muB": 0.0, "segregation_energy_eV": -0.22}}], "lowest_form": {"segregation_energy_eV": {"r²SCAN+rVV10": -0.59, "rev-vdW-DF2": -0.51, "RPBE+D4": -0.07}, "agreement": "The methods agree on the sign. In r²SCAN+rVV10, rev-vdW-DF2 and RPBE+D4 the interface binds the guest. They span 0.52 eV, or 88% of the largest."}, "cohesion": {"method": "The cell is parted between its two materials by 13 Å of vacuum, with a dipole correction, and relaxed. The change in the work of separation is the guest's energy on the faces less that in its lowest form at the interface (Rice and Wang's measure), so a positive one strengthens it and a negative one embrittles it. This is ideal brittle parting, with no plasticity, and it matters only as far as the guest gathers there. r²SCAN+rVV10 relaxed 5 of the potential's forms on the faces. The two materials stay joined at the cell's second interface.", "lab_check": "This sort missed its lab check, of the sign of a guest's effect on adhesion. With the guest in the lowest form that counted on either face, r²SCAN (in some cases r²SCAN+rVV10) had the right sign in 12 of 13 cases where it lowers a measured adhesion, and in 6 of 11 where it raises one (3 of 11 before we found values on oxides' faces unsound, and stopped counting them). With the guest kept on the wire's face those were 9 of 13 and 9 of 11. Most of the measurements are loose, and a bare face can be far more reactive than a real one.", "doubts": ["Some of these results are doubtful; see the notes after them."], "with_the_guest_on_the_face_of_the_wire": {"form": "in place of Mo, in the outermost plane of the face of Mo", "r²SCAN+rVV10": {"site_without_the_guest": {"neighbours": "10 Mo at a mean 2.86 Å"}, "guest_to_neighbours_A": {"Mo": [2.75, 2.75, 2.76, 2.76, 2.77, 2.77, 3.15, 3.15, 3.16, 3.16]}, "largest_move_of_the_host_A": 0.09, "guest_Bader_charge_e": 0.52, "guest_Hirshfeld_moment_muB": 0.0, "change_in_work_function_eV": -0.01, "segregation_energy_eV": -0.24}, "rev-vdW-DF2": {"guest_Hirshfeld_moment_muB": 0.0}, "RPBE+D4": {"guest_Hirshfeld_moment_muB": 0.0}, "change_in_work_of_separation_eV_per_guest": {"r²SCAN+rVV10": 0.35, "rev-vdW-DF2": 0.31, "RPBE+D4": -0.39}, "at_this_coverage": {"r²SCAN+rVV10": {"J_m2": 0.05, "percent_of_the_clean_work": 5.1}}, "agreement": "The methods disagree on the sign. In RPBE+D4 it lowers the work of separation of the interface. In r²SCAN+rVV10 and rev-vdW-DF2 it raises the work of separation of the interface. They span 0.74 eV, or 190% of the largest."}, "with_the_guest_on_the_face_of_the_other_material": {"form": "added, 1.5 Å beyond the outermost plane of the face of C", "r²SCAN+rVV10": {"guest_to_neighbours_A": {"C": [2.38, 2.39, 2.41, 2.42, 2.55, 2.56]}, "largest_move_of_the_host_A": 0.13, "guest_Bader_charge_e": 0.67, "guest_Hirshfeld_moment_muB": 3.43, "change_in_work_function_eV": -0.17, "segregation_energy_eV": 5.92}, "rev-vdW-DF2": {"guest_Hirshfeld_moment_muB": 3.22}, "RPBE+D4": {"guest_Hirshfeld_moment_muB": 3.25}, "change_in_work_of_separation_eV_per_guest": {"r²SCAN+rVV10": 6.52, "rev-vdW-DF2": 6.7, "RPBE+D4": 6.1}, "at_this_coverage": {"r²SCAN+rVV10": {"J_m2": 0.93, "percent_of_the_clean_work": 94.4}}, "agreement": "The methods agree on the sign. In r²SCAN+rVV10, rev-vdW-DF2 and RPBE+D4 it raises the work of this parting, which isn't the easiest. They span 0.60 eV, or 9% of the largest."}, "notes_on_the_results": {"doubts": ["The host's moves on the faces count from a stored cell, which moves by up to 0.4 Å with no guest.", "In RPBE+D4, on the faces, the program questioned a state or an energy (dispersion_reference_change)."]}}, "structure": {"about": "The lowest form at the interface, relaxed in r²SCAN+rVV10, in Å, from the guest outwards. The interface is normal to z.", "cell": [[1.815, 10.267, 0.0], [-9.982, 5.133, 0.0], [1.536, -0.864, 19.158]], "atoms": "Nb 0.00 0.00 0.00; C -1.25 -0.29 2.07; C -0.85 1.03 2.06; C 0.53 1.32 2.07; C 1.49 0.31 2.05; C -0.28 -1.30 2.23; C 1.10 -1.01 2.26; Mo 2.73 0.05 -0.55; Mo 0.88 -2.58 -0.62; Mo -2.81 0.02 -0.58; Mo -0.99 2.64 -0.52; Mo 0.85 1.32 -2.70; Mo -0.96 -1.24 -2.72; Mo 1.76 2.61 -0.54; Mo -1.85 -2.55 -0.58; C -2.62 -0.59 1.78; C -1.81 2.04 1.80; C 0.93 2.65 1.86; Mo 1.72 -1.24 -2.67; C 2.85 0.61 1.78; C -0.67 -2.64 2.13; Mo -1.82 1.29 -2.69; C 2.08 -2.01 2.24; C -3.00 -1.93 1.63; C -2.01 -2.92 1.77; C -3.60 0.40 1.69; C -3.19 1.74 1.69; C -1.40 3.36 1.74; C -0.03 3.66 1.78; C 3.25 1.96 1.66; C 2.29 2.97 1.80; C 3.83 -0.38 1.72; C 0.30 -3.63 2.25; C 3.43 -1.71 1.91; C 1.68 -3.34 2.30; Mo 3.57 -2.52 -0.54; Mo -3.70 2.60 -0.61; Mo 3.56 1.32 -2.75; Mo -0.04 -3.82 -2.73; Mo -0.05 3.88 -2.72; Mo -3.67 -1.23 -2.77; Mo -0.05 0.03 -4.95; C -2.41 -4.26 1.62; C -4.39 -2.24 1.59; Mo -0.98 -5.09 -0.54; C -2.38 4.37 1.60; Mo 4.51 2.58 -0.61; C -4.18 2.73 1.65; C -5.00 0.10 1.68; Mo -4.60 -2.49 -0.65; C 0.38 5.00 1.78; C -0.08 -4.95 1.99; C -0.21 -0.02 5.34; Mo 4.46 -1.26 -2.76; C 4.63 2.28 1.64; Mo 2.68 -3.82 -2.74; Mo 2.67 3.90 -2.72; Mo -2.76 -3.81 -2.76; Mo 1.75 -5.14 -0.55; C 5.21 -0.07 1.61; C 4.41 -2.70 1.79; C 2.64 -4.33 2.09; C 0.19 1.31 5.34; Mo -4.59 1.32 -2.76; Mo -2.78 3.88 -2.78; C -1.59 -0.33 5.34; Mo -1.90 5.22 -0.63; C 0.78 -1.02 5.46; Mo 0.86 -2.53 -4.96; Mo 2.67 0.03 -4.96; Mo -0.96 2.59 -4.96; Mo -2.78 0.04 -4.97; C -0.78 2.32 5.15; C -5.39 -1.23 1.56; C -3.77 4.07 1.54; C -2.00 -1.68 5.19; C -2.55 0.68 5.19; Mo 1.75 2.59 -4.95; C 1.58 1.61 5.42; Mo -1.86 -2.52 -4.96; C 0.38 -2.36 5.39; C -2.15 2.02 5.11; C 2.18 -0.73 5.45; C 5.61 1.27 1.50; C 2.58 0.61 5.35; C 4.00 -4.04 1.83; C -1.01 -2.67 5.32; C -3.34 -1.97 4.83; C -0.39 3.65 5.04; C -1.98 5.69 1.61; C 0.88 -5.96 1.91; C 2.24 -5.65 1.91; C 1.98 2.94 5.32; C -3.91 0.35 5.06; C 3.17 -1.73 5.34; C -4.30 -0.97 4.80; C 1.38 -3.36 5.47; Mo 3.56 -2.53 -4.96; C -3.11 3.03 5.00; C 3.97 0.91 5.23; C 0.99 3.94 5.24; C -1.41 -4.00 5.15; Mo -3.68 2.60 -4.97; Mo 4.46 -5.07 -0.59; C -1.34 4.64 4.76; C -3.72 -3.29 4.62; C 2.78 -3.06 5.38; Mo -4.58 5.16 -0.64; C -2.72 4.35 4.72; C 3.39 3.24 5.25; C 4.37 2.25 5.08; C 4.96 -0.08 5.11; C 4.56 -1.41 5.29; Mo 4.47 2.61 -4.97; C 0.98 -4.69 5.36; Mo 0.86 5.16 -4.96; Mo -4.59 -2.53 -4.98; C -0.42 -4.99 5.28; Mo 1.75 -5.10 -4.97; C -4.46 2.71 5.17; Mo -0.96 -1.25 -7.18; Mo 0.85 1.31 -7.18; Mo -1.86 5.17 -4.98; Mo -5.50 0.04 -4.98; C -2.97 6.70 1.50; Mo 1.76 -1.25 -7.19; Mo -1.88 1.32 -7.19; C 3.20 -6.66 1.64; C 3.75 -4.07 5.19; Mo -0.31 0.42 7.60; C -0.94 5.97 4.78; Mo 3.57 -6.37 -2.78; C 5.72 2.54 4.74; Mo -3.69 6.45 -2.80; Mo 0.57 -2.15 7.63; Mo 2.38 0.47 7.61; C 1.97 -5.69 5.28; C -3.69 5.35 4.74; Mo -2.17 -2.10 7.54; Mo -3.05 0.44 7.52; Mo -0.06 -3.81 -7.18; Mo 3.57 1.32 -7.20; C 3.36 -5.40 5.09; Mo -0.05 3.87 -7.18; C 5.11 -3.77 5.16; Mo -3.69 -1.25 -7.20; Mo -1.25 2.99 7.52; Mo 1.47 3.02 7.59; Mo -4.60 5.16 -4.98; Mo 3.26 -2.09 7.60; Mo 2.67 -3.82 -7.20; Mo 4.48 -1.26 -7.21; Mo 2.67 3.88 -7.20; Mo -2.78 -3.82 -7.20; Mo -2.78 3.88 -7.20; Mo -4.60 1.32 -7.21; C -3.29 6.68 4.57; Mo -1.28 -4.67 7.56; Mo -3.98 3.02 7.51; Mo 1.48 -4.71 7.61; C 4.31 -6.39 4.80; Mo 5.12 0.42 7.52; Mo 4.22 3.00 7.54; Mo -4.87 -2.12 7.59; Mo -0.06 0.03 -9.37; Mo -2.15 5.59 7.60; Mo 0.86 -2.54 -9.39; Mo -0.97 2.60 -9.39; Mo 2.69 0.04 -9.42; Mo 4.20 -4.66 7.53; Mo -2.80 0.02 -9.41; Mo -1.89 -2.55 -9.41; Mo 1.78 2.60 -9.42; Mo 3.57 -6.39 -7.21; Mo -3.69 6.45 -7.21; Mo 3.57 -2.54 -9.45; Mo -3.69 2.60 -9.46; Mo 0.85 5.16 -9.42; Mo 4.48 2.61 -9.45; Mo -4.61 -2.55 -9.43; Mo 1.75 -5.10 -9.42; Mo -1.87 5.15 -9.42; Mo -5.52 0.03 -9.45; Mo -4.58 5.16 -9.45"}, "notes_on_the_results": {"doubts": ["In RPBE+D4, at the interface, the program questioned a state or an energy (dispersion_reference_change)."]}, "run_times": ["r²SCAN+rVV10 stresses of the perfect crystal, for its lattice, in the DFT code (1 atoms): 11 s on 16 vCPUs (AMD EPYC).", "relaxations with the learned potential PET-MAD, which propose the guest's sites, 3 runs (128 to 184 atoms): 139 to 412 s each on 16 vCPUs (AMD EPYC, Intel Xeon).", "r²SCAN+rVV10 relaxation, 14 runs (128 to 184 atoms): 210 to 2,134 s each on 8 vCPUs (AMD EPYC, Intel Xeon).", "r²SCAN+rVV10 single point, with a search for lower electronic states, in the DFT code (128 atoms): 28 s on one H200.", "r²SCAN+rVV10 single point, with a search for lower electronic states, in the DFT code, 7 runs (128 to 184 atoms): 447 to 1,180 s each on 16 vCPUs (AMD EPYC, Intel Xeon).", "rev-vdW-DF2 stresses of the perfect crystal, for its lattice, in the DFT code (1 atoms): 12 s on 16 vCPUs (AMD EPYC).", "rev-vdW-DF2 single point, with a search for lower electronic states, in the DFT code, 3 runs (128 to 184 atoms): 175 to 662 s each on 16 vCPUs (Intel Xeon, Intel Xeon Platinum 8488C).", "RPBE+D4 stresses of the perfect crystal, for its lattice, in the DFT code (1 atoms): 9 s on 16 vCPUs (AMD EPYC).", "RPBE+D4 single point, with a search for lower electronic states, in the DFT code, 3 runs (128 to 184 atoms): 285 to 637 s each on 16 vCPUs (AMD EPYC, Intel Xeon).", "r²SCAN+rVV10 single point, with a search for lower electronic states, in the DFT code, 5 runs (184 to 185 atoms): 36 to 102 s each on one H100.", "rev-vdW-DF2 single point, with a search for lower electronic states, in the DFT code, 4 runs (184 to 185 atoms): 29 to 42 s each on one H100.", "RPBE+D4 single point, with a search for lower electronic states, in the DFT code, 4 runs (184 to 185 atoms): 28 to 48 s each on one H100.", "r²SCAN+rVV10 relaxation, 4 runs (184 to 185 atoms): 22 to 58 s each on one H100.", "r²SCAN+rVV10 relaxation, 5 runs (184 to 185 atoms): 346 to 868 s each on 16 vCPUs (AMD EPYC, Intel Xeon)."]}